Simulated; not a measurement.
{"formula": "CaScAs", "space_group": "P4/nmm", "property": "altermagnetism and spin splitting", "method": {"name": "r²SCAN", "program": "dft", "known_error": "Its classing of a given order agreed with a second analysis for all 137 antiferromagnets in our tests, so it is as sure as the calculated order and structure."}, "notes": ["In the calculated order, spins are opposed in half of the Sc–Sc pairs at 2.99 Å and in all at 4.23 Å. The real crystal's pattern can be another."], "caution": "The crystal's structure or ground state is in some doubt; see the notes after the results.", "structure": {"origin_choice": 2, "cell": {"a": 4.23, "c": 7.867}, "sites": [["Ca", "2c", 0.25, 0.25, 0.35], ["Sc", "2a", 0.75, 0.25, 0], ["As", "2c", 0.25, 0.25, 0.7475]], "relaxed_in": "r²SCAN", "starting_structure": "a calculated one from the Alexandria database"}, "values": {"is_altermagnet": false, "largest_spin_moment_within_a_sphere_μB": 0.34}, "ground_state": {"method": "r²SCAN", "program": "dft", "energy_above_hull_meV_per_atom": 58, "magnetic_order": "antiferromagnetic"}, "notes_on_the_results": {"notes": ["It isn't an altermagnet, since a translation takes one spin's atoms to the other's, which makes the two spins' bands the same at every k-point. None of the orders that were searched is one.", "The remaining notes are on the crystal's structure and ground state.", "DFT often gives a metal weak moments that the real one lacks, so this one's may not be real.", "In its magnetic order, a distortion strains the crystal by up to 1.1%, which is averaged out in the structure that is given."]}}